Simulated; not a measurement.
{"formula": "La2GdMg3Rh2Pt", "space_group": "Amm2", "property": "Bader charges", "method": {"name": "r²SCAN, with Bader's analysis of the density", "program": "our DFT code", "known_error": "In our tests on over 100 crystals, our DFT code's and VASP's mean charges of an element differed by 0.01 e in the median, and by about 0.3 e at most, in perchlorates, where our DFT code's match a calculation with all the electrons."}, "notes": ["A Bader charge is not an oxidation state: in a salt it's usually smaller, and in an alloy it also counts how the atoms share the space.", "Our own script averages the atoms' charges, and gives any maximum of the density on a bond between two like atoms of a non-metal or metalloid to those atoms.", "Electrons between the atoms, as in an electride, count as an atom's unless the density has a maximum there.", "The values leave out spin–orbit coupling.", "The remaining notes are on the crystal's structure and ground state.", "r²SCAN can choose the wrong magnetic order in a metal."], "caution": "The crystal's structure or ground state is in some doubt; see the notes after the results.", "structure": {"cell": {"a": 4.107, "b": 13.163, "c": 7.41}, "sites": [["La", "4d", 0, 0.2099, 0], ["Gd", "2a", 0, 0, 0.3724], ["Mg", "2b", 0.5, 0, 0.0294], ["Mg", "4e", 0.5, 0.1161, 0.6643], ["Rh", "4e", 0.5, 0.1646, 0.2839], ["Pt", "2a", 0, 0, 0.78]], "relaxed_in": "r²SCAN", "starting_structure": "a calculated one from the Open Quantum Materials Database"}, "values": {"mean_charges_e": {"La": 1.26, "Gd": 1.4, "Mg": 1.38, "Rh": -2.34, "Pt": -3.36}, "mean_basin_volumes_Å3": {"La": 23.3, "Gd": 19.6, "Mg": 7.8, "Rh": 34.1, "Pt": 42.5}}, "ground_state": {"method": "r²SCAN", "program": "our DFT code", "energy_above_hull_meV_per_atom": 4, "magnetic_order": "ferromagnetic", "kind_of_order_is_decided_in_this_method": false}, "notes_on_the_results": {"notes": ["The remaining notes are on the crystal's structure and ground state.", "The magnetic order is undecided, since the lowest states are too close to rank with confidence."]}, "run_times": {"this_property": ["Our DFT code, r²SCAN single point with Bader charges (9 atoms, 480 k-points, spin-polarised): 81 s on 16 vCPUs (Intel Xeon)."]}}